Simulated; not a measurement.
{"formula": "Tl2Ag2US4", "space_group": "C2/m", "property": "Bader charges", "method": {"name": "r²SCAN, with Bader's analysis of the density", "program": "our DFT code", "known_error": "In our tests on over 100 crystals, our DFT code's and VASP's mean charges of an element differed by 0.01 e in the median, and by about 0.3 e at most, in perchlorates, where our DFT code's match a calculation with all the electrons."}, "notes": ["Sites are numbered by element in the order of the structure's list, and are given only where an element's atoms differ by 0.05 e or more.", "A Bader charge is not an oxidation state: in a salt it's usually smaller, and in an alloy it also counts how the atoms share the space.", "Our own script averages the atoms' charges, and gives any maximum of the density on a bond between two like atoms of a non-metal or metalloid to those atoms.", "The values leave out spin–orbit coupling.", "The remaining notes are on the crystal's structure and ground state.", "A partly filled 5f shell has several states in r²SCAN, and a calculation can end in one that is up to 0.1 eV per atom above the lowest, with another gap and another ranking of the magnetic orders.", "The ground state's moments on uranium are the spins alone, without the orbital moments that spin–orbit coupling brings. The real moments on uranium, and their order, may be quite different, or they may vanish.", "r²SCAN puts the filled 5f levels of uranium too high and the empty ones too low, so the real gap may be much wider than r²SCAN's.", "With spin–orbit coupling a gap in r²SCAN is usually too narrow, so it needn't be nearer the real one than the gap without.", "r²SCAN can choose the wrong magnetic order, or give one to a crystal that really has none."], "caution": "The crystal's structure or ground state is in some doubt; see the notes after the results.", "structure": {"cell": {"a": 14.103, "b": 4.184, "c": 9.482, "beta": 127.77}, "sites": [["Tl", "4i", 0.3795, 0, 0.2767], ["Ag", "4i", 0.3015, 0, 0.6313], ["U", "2a", 0, 0, 0], ["S", "4i", 0.0753, 0, 0.3402], ["S", "4i", 0.349, 0, 0.9366]], "relaxed_in": "r²SCAN", "starting_structure": "a calculated one, made by putting other elements into a structure from the Materials Project or the Crystallography Open Database and relaxing it with the learned potential PET-OMat"}, "values": {"mean_charges_e": {"Tl": 0.62, "Ag": 0.36, "U": 2.09, "S": -1.01}, "charges_of_unlike_sites_e": {"S1": -0.95, "S2": -1.07}, "mean_basin_volumes_Å3": {"Tl": 29.4, "Ag": 19.2, "U": 19.8, "S": 26.1}}, "ground_state": {"method": "r²SCAN", "program": "our DFT code", "energy_above_hull_meV_per_atom": 0, "magnetic_order": "ferromagnetic", "kind_of_order_is_decided_in_this_method": false}, "notes_on_the_results": {"notes": ["The remaining notes are on the crystal's structure and ground state.", "The magnetic order is undecided, since the lowest states are too close to rank with confidence.", "The magnetic order is in doubt, since the runs that ranked the orders may have filled the orbitals differently."]}, "run_times": {"this_property": ["Our DFT code, r²SCAN single point with Bader charges (9 atoms, 200 k-points, spin-polarised): 72 s on 16 vCPUs (Intel Xeon)."]}}